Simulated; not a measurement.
{"formula": "Rb2GdF6", "space_group": "P-62m", "property": "Mössbauer parameters", "of": {"nucleus": "155Gd"}, "method": {"name": "r²SCAN", "program": "dft", "known_error": "In our tests its isomer shifts missed 17 measured ones by 0.02 mm/s on average, of a range of 0.7."}, "notes": ["The parameters are for atoms at rest. Velocities are for the γ ray of 86.5 keV. The coupling is eQVzz, for the ground level's tabulated quadrupole moment Q of +1270 mb (Stone, IAEA, INDC(NDS)-0833, 2021).", "The isomer shift is against a source in SmPd₃, from the density at the nucleus by a straight line that is fitted to the measured shifts of 17 sites. Thirteen of those sites are in closely related silicides, and none is in an oxide. In our tests on three metals, Vzz was 0.4 to 1.6 times the measured one.", "Spin–orbit coupling is left out, which can move the gradients at and beside Gd. In our tests it moved some heavy elements' by next to nothing, and Bi's in Bi₂Se₃ by over half.", "The gradients are those of the magnetic state, whose order, uneven filling of the orbitals or slight distortion can give a site a gradient or an asymmetry that the structure's symmetry forbids.", "The remaining notes are on the crystal's structure and ground state.", "Without a U, r²SCAN can turn an insulating oxide or halide with moments into a metal.", "r²SCAN can choose the wrong magnetic order in a metal."], "caution": "The crystal's structure or ground state is in some doubt; see the notes after the results.", "structure": {"cell": {"a": 6.893, "c": 3.67}, "sites": [["Rb", "2c", "1/3", "2/3", 0], ["Gd", "1b", 0, 0, 0.5], ["F", "3f", 0.2205, 0, 0], ["F", "3g", 0.6663, 0, 0.5]], "relaxed_in": "r²SCAN", "starting_structure": "a calculated one from the Alexandria database"}, "values": {"sites": {"Gd": {"isomer_shift_mm_per_s": 0.62, "quadrupole_coupling_mm_per_s": -1.46, "Vzz_1e21_V_per_m2": -3.31, "asymmetry": 0, "Vzz_axis": "along c"}}}, "ground_state": {"method": "r²SCAN", "program": "dft", "energy_above_hull_meV_per_atom": 55, "magnetic_order": "ferromagnetic", "kind_of_order_is_decided_in_this_method": false}, "notes_on_the_results": {"notes": ["No hyperfine field is given, since in our tests at Eu and Gd its contact part was 3 to 8 times the whole measured field.", "The remaining notes are on the crystal's structure and ground state.", "Another structure of this formula, one built by analogy with a form of Rb₂TbF₆, in space group C2/c, lies 12 meV per atom below the crystal.", "The magnetic order is undecided, since the lowest states are too close to rank with confidence."]}, "run_times": {"this_property": ["r²SCAN single point with electric field gradients, 2 runs (9 atoms, spin-polarised): 65 s (3,168 k-points) and 76 s (1,377 k-points) on 16 vCPUs (Intel Xeon)."]}}